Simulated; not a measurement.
{"subject": "cubic BN with Ge on 6.25% of the B sites (5.3×10²¹ cm⁻³)", "series": ["Dopants on 6.25% of the B sites of cubic BN (5.3×10²¹ cm⁻³)", "Ge on B in cubic BN"], "host": {"name": "cubic BN", "space_group": "F-43m", "conventional_vectors_ang": {"a": [3.61, 0.0, 0.0], "b": [0.0, 3.61, 0.0], "c": [0.0, 0.0, 3.61]}, "about": "Its lattice was relaxed beforehand in our DFT code, with r²SCAN.", "conduction_edge_at": "X", "valence_edge_at": "Γ"}, "cell": {"about": "One neutral dopant in a periodic cell with the undoped lattice, so the dopants form an ordered array, all of them substitutional, with no pairs, clusters or compensating defects. It doesn't show whether so much can be dissolved, or how much of it would be active in a real sample. In particular, one neutral dopant can't form a negative DX centre by taking another's electron.", "formula": "B15N16Ge", "nearest_dopants_apart_ang": 6.3, "vectors_ang": [[-3.61, 3.61, 3.61], [3.61, -3.61, 3.61], [3.61, 3.61, -3.61]]}, "structure": {"method": "r²SCAN in VASP 6.6.1 (our patched build), on a k-mesh of 4×4×4, shifted off Γ, with our own optimiser. PBEsol first relaxed 6 starts with no symmetry in a cell of 64 atoms: the dopant on its site, with its neighbours moved out or in, with a bond broken in either of two ways, and shaken. r²SCAN then relaxed the lowest few there, each with the symmetry that it nearly had, and the best once more with no symmetry and a bond stretched. The lowest, and up to three others that might be lower at this concentration, were then relaxed in this cell. A form with less symmetry is taken only if it's lower by about 0.03 eV. In r²SCAN, a dopant whose valence differs from the replaced atom's began with a moment, and unless one is given lost it, or was lower without it. A hybrid's own relaxation, which wasn't run, might trap a carrier that this leaves free.", "site": "B site, beside 4 N", "point_group": "-43m", "keeps_the_site's_symmetry": true, "dopant's_move_ang": 0.0, "bonds_ang": ["N 1.761", "N 1.761", "N 1.761", "N 1.761"], "the_replaced_atom's_bonds_ang": ["N 1.563", "N 1.563", "N 1.563", "N 1.563"], "atoms_near_the_dopant_ang": ["Ge 0.000 0.000 0.000", "N 1.017 -1.017 -1.017", "N -1.017 -1.017 1.017", "N -1.017 1.017 -1.017", "N 1.017 1.017 1.017", "B -0.011 -1.842 1.842", "B -0.011 1.842 -1.842", "B -1.842 -0.011 1.842", "B 1.842 1.842 0.011", "B 1.842 0.011 1.842", "B -1.842 1.842 -0.011", "B 0.011 1.842 1.842", "B 0.011 -1.842 -1.842", "B 1.842 -0.011 -1.842", "B 1.842 -1.842 -0.011", "B -1.842 0.011 -1.842", "B -1.842 -1.842 0.011", "N 0.884 -2.708 0.884", "N -2.708 -0.884 -0.884", "N 0.884 0.884 -2.708", "N 2.708 0.884 -0.884", "N 2.708 -0.884 0.884", "N 0.884 2.708 -0.884", "N 0.884 -0.884 2.708", "N -2.708 0.884 0.884", "N -0.884 2.708 0.884", "N -0.884 0.884 2.708", "N -0.884 -0.884 -2.708", "N -0.884 -2.708 -0.884"]}, "lattice_strain": {"method": "r²SCAN in VASP 6.6.1 (our patched build): the doped cell's stress, less the undoped cell's and corrected for the plane waves' cutoff and the forces left on its atoms, over the host's stiffness. This is the strain that would free the cell, to first order, averaged over the dopant's orientations. It includes the free carriers' own effect. The bands below are at the undoped lattice, and the gap's further change is the undoped host's under this strain, in r²SCAN.", "known_error": "Against measured lattices, for 17 dopants in Si, Ge, diamond, GaAs, GaSb and two oxides, the median error in the strain over the dopants' density was 0.25 Å³, or 9%, with every sign right, which passed our check. In those oxides, Nb's in SrTiO₃ was 1% too large, and Sn's in In₂O₃ 37% too small. It has no layered host.", "mean_linear_strain_percent": 1.834, "linear_strain_over_the_dopants'_density_ang3": 3.45, "gap's_further_change_eV": -0.072}, "bands": {"method": "Each method is a self-consistent run in VASP 6.6.1 (our patched build) on the structure above, with a Gaussian smearing of 0.08 eV and no spin–orbit coupling. Our own script unfolds its orbitals by projecting them on the host's Bloch states. A doped cell's band edge is where most of the weight of the host's edge state has gone, so the dopant's own states may lie in the gap beyond it. Where the dopant splits degenerate states, an edge or valley is the mean of those that fold onto one k-point of the cell. Changes are from the same cell with no dopant, and an edge's own shift is against the mean potential at the cores of the host's atoms beyond the dopant's neighbours. A share on an atom is that of the weight within all the atoms' spheres. Carriers count as free where over half of their orbital (or 35%, if that gives a whole number of them) lies on the host's few states nearest the edge, or nearly all on its nearest dozen, and the edge itself holds some. Two filled orbitals that share one such state evenly count as one. The plane waves reach 430 eV, with the PAW files B_GW, Ge_d_GW and N_GW. The undoped host's Fermi surface for that many carriers comes from fine k-meshes of its primitive cell, in the same method, at 0 K, and gives the rigid bands' values. The unfolded band's shift and slope at 2 pairs of k-points then give the values with the dopant, and those with the same carriers in a uniform background in its place. Those points lie away from the array's Bragg planes, on HSE06's surface for the nearest of 0.5, 1, 2 or 3 carriers in the cell. An ordered array also slows an orbital just by mixing in the host's states that it folds nearby, as a random alloy wouldn't. So the slope is divided by that which the same mixture of up to 14 of the nearest would have in the rigid bands. The Fermi level and the edges keep the array's repulsion between those states, except among nearly level ones, whose mean is taken. The optical mass is ne²/ε₀ωp², with ωp unscreened, so a measured plasma edge lies lower by about √ε∞. It has no enhancement by phonons. None of these functionals has the carriers' dynamical screening, which narrows a real doped crystal's gap, and only the hybrid has part of their exchange. Levels are from the doped cell's valence edge, and their ranges are over the k-points that were run. The dopant's own are the states with over a quarter of their weight on it, within the energies that were looked at.", "known_error": "The masses missed our check against measured plasma energies: for 10 pairs of host and dopant, HSE06's median error was 32%, and the meta-GGAs' 19 to 34%. In HSE06, Mo in In₂O₃ got no mass, and counts as a miss. P in Ge was within 1%, Sn in In₂O₃ about 10% too light, C in GaAs 45% too heavy, and Nb in SrTiO₃ 65% too light. Two labs' masses for Al in ZnO themselves differ by a factor of 1.8. The rise of the absorption edge, or of the Fermi level over the valence edge, missed our check: for 10 donors in oxides and GaN, HSE06's was always above the measured one, by a median of 0.24 eV, or 82%, and the meta-GGAs' by 0.23 to 0.29 eV. It had the right order in 39 of the 41 pairs of one lab's samples that differ by over 0.05 eV. The gap's narrowing by carriers missed our check: for Si in β-Ga₂O₃ and Zn in GaAs, HSE06 gave only about 12% of that inferred from measurements, and the meta-GGAs about 5%. In our tests on F in ZnO and Al in Si, a cutoff of 620 eV with finer grids moved the meta-GGAs' change of gap, Fermi level and mass by at most 1%. For Al in 54 atoms of Si, a finer k-mesh moved HSE06's by 3%, 1% and under 1%. The array's shape matters. For 147 dopants in two shapes of cell, scaled to one concentration, r²SCAN's change of gap differed by a median of 0.012 eV (28% of it), and for one in ten by over 0.04 eV, or more than its own size. Between two shapes of cell, for 120 donors and acceptors in r²SCAN, the dopant's effect on the Fermi level differed by a median of 0.006 eV (2% of its depth), and for one in ten by over 0.04 eV (9%). Its effect on the mass differed by under 4% of the mass for nine in ten.", "HSE06, a screened hybrid": {"k_mesh": "3×3×3, through Γ", "spin": "It was run without spin.", "outcome": "Each dopant gives 1 free electron to the host's conduction band, or 5.3×10²¹ cm⁻³.", "undoped_gap_eV": 5.787, "gap_change_eV": -0.432, "conduction_edge": {"shift_eV": -0.584, "weight_kept_percent": 97, "on_the_dopant_percent": 16.0}, "valence_edge": {"shift_eV": -0.152, "weight_kept_percent": 96, "on_the_dopant_percent": 1.9}, "free_electrons": {"with_the_dopant": {"fermi_level_above_the_conduction_edge_eV": 1.234, "fermi_level_above_the_valence_edge_eV": 6.588, "optical_mass_in_electron_masses": 0.451, "unscreened_plasma_energy_eV": 4.03}, "undoped_in_a_uniform_background": {"gap_change_eV": -0.188, "fermi_level_above_the_conduction_edge_eV": 1.209, "optical_mass_in_electron_masses": 0.452, "unscreened_plasma_energy_eV": 4.03}, "undoped_with_rigid_bands": {"fermi_level_above_the_conduction_edge_eV": 1.16, "optical_mass_in_electron_masses": 0.467, "unscreened_plasma_energy_eV": 3.96, "states_at_the_fermi_level_per_eV_cm3": 7.8e+21}}, "band_at_the_fermi_surface": {"slope_over_the_undoped_band's": 1.04, "at_each_pair_of_k_points": [1.06, 1.02], "with_only_the_seven_nearest_put_down_to_the_array": 1.03, "with_the_array's_own_slowing": 1.01, "weight_kept_percent": 94, "on_the_dopant_percent": 14.0, "mostly_in_its_shell": "p", "on_the_replaced_atom_when_undoped_percent": 4.0}, "notes": ["The dopant's effect on the Fermi level's depth is uncertain. Against the uniform background it's +0.02 eV by the sampled k-points, but -0.02 eV by the two cells' own k-meshes, of a depth of 1.23 eV."]}, "r²SCAN, a meta-GGA": {"k_mesh": "6×6×6, shifted off Γ", "spin": "It was run without spin.", "outcome": "Each dopant gives 1 free electron to the host's conduction band, or 5.3×10²¹ cm⁻³.", "undoped_gap_eV": 4.99, "gap_change_eV": -0.28, "conduction_edge": {"shift_eV": -0.426, "weight_kept_percent": 97, "on_the_dopant_percent": 16.0}, "valence_edge": {"shift_eV": -0.145, "weight_kept_percent": 96, "on_the_dopant_percent": 1.9}, "free_electrons": {"with_the_dopant": {"fermi_level_above_the_conduction_edge_eV": 1.144, "fermi_level_above_the_valence_edge_eV": 5.854, "optical_mass_in_electron_masses": 0.48, "unscreened_plasma_energy_eV": 3.91}, "undoped_in_a_uniform_background": {"gap_change_eV": -0.047, "fermi_level_above_the_conduction_edge_eV": 1.132, "optical_mass_in_electron_masses": 0.478, "unscreened_plasma_energy_eV": 3.92}, "undoped_with_rigid_bands": {"fermi_level_above_the_conduction_edge_eV": 1.126, "optical_mass_in_electron_masses": 0.48, "unscreened_plasma_energy_eV": 3.91, "states_at_the_fermi_level_per_eV_cm3": 8e+21}, "rigid_bands'_change_with_spin_orbit_coupling": {"fermi_level's_depth_eV": 0.0, "optical_mass_percent": 0}}, "band_at_the_fermi_surface": {"slope_over_the_undoped_band's": 1.0, "at_each_pair_of_k_points": [1.02, 0.99], "with_only_the_seven_nearest_put_down_to_the_array": 0.99, "with_the_array's_own_slowing": 0.98, "weight_kept_percent": 94, "on_the_dopant_percent": 14.0, "mostly_in_its_shell": "p", "on_the_replaced_atom_when_undoped_percent": 4.1}, "notes": ["The dopant's effect on the Fermi level's depth is uncertain. Against the uniform background it's +0.01 eV by the sampled k-points, but -0.03 eV by the two cells' own k-meshes, of a depth of 1.14 eV."]}, "TASK, a meta-GGA made for band gaps": {"k_mesh": "6×6×6, shifted off Γ", "spin": "It was run without spin.", "outcome": "Each dopant gives 1 free electron to the host's conduction band, or 5.3×10²¹ cm⁻³.", "undoped_gap_eV": 5.445, "gap_change_eV": -0.365, "conduction_edge": {"shift_eV": -0.499, "weight_kept_percent": 97, "on_the_dopant_percent": 16.0}, "valence_edge": {"shift_eV": -0.134, "weight_kept_percent": 96, "on_the_dopant_percent": 1.8}, "free_electrons": {"with_the_dopant": {"fermi_level_above_the_conduction_edge_eV": 1.218, "fermi_level_above_the_valence_edge_eV": 6.298, "optical_mass_in_electron_masses": 0.454, "unscreened_plasma_energy_eV": 4.02}, "undoped_in_a_uniform_background": {"gap_change_eV": -0.117, "fermi_level_above_the_conduction_edge_eV": 1.211, "optical_mass_in_electron_masses": 0.45, "unscreened_plasma_energy_eV": 4.04}, "undoped_with_rigid_bands": {"fermi_level_above_the_conduction_edge_eV": 1.193, "optical_mass_in_electron_masses": 0.456, "unscreened_plasma_energy_eV": 4.01, "states_at_the_fermi_level_per_eV_cm3": 7.5e+21}}, "band_at_the_fermi_surface": {"slope_over_the_undoped_band's": 1.0, "at_each_pair_of_k_points": [1.02, 0.99], "with_only_the_seven_nearest_put_down_to_the_array": 0.99, "with_the_array's_own_slowing": 0.98, "weight_kept_percent": 93, "on_the_dopant_percent": 14.0, "mostly_in_its_shell": "p", "on_the_replaced_atom_when_undoped_percent": 4.1}, "dopant's_own_levels": [{"shell": "s", "lies": "in the conduction band", "mean_eV": 8.36, "range_eV": [8.22, 8.44], "filled_percent": 0, "on_the_dopant_percent": 33}], "energies_looked_at_eV": [-1.2, 8.6], "notes": ["The dopant's effect on the Fermi level's depth is uncertain. Against the uniform background it's +0.01 eV by the sampled k-points, but -0.04 eV by the two cells' own k-meshes, of a depth of 1.22 eV."]}, "LAK, a meta-GGA made for gaps and bonding": {"k_mesh": "6×6×6, shifted off Γ", "spin": "It was run without spin.", "outcome": "Each dopant gives 1 free electron to the host's conduction band, or 5.3×10²¹ cm⁻³.", "undoped_gap_eV": 5.528, "gap_change_eV": -0.363, "conduction_edge": {"shift_eV": -0.498, "weight_kept_percent": 97, "on_the_dopant_percent": 16.0}, "valence_edge": {"shift_eV": -0.135, "weight_kept_percent": 96, "on_the_dopant_percent": 1.9}, "free_electrons": {"with_the_dopant": {"fermi_level_above_the_conduction_edge_eV": 1.133, "fermi_level_above_the_valence_edge_eV": 6.298, "optical_mass_in_electron_masses": 0.48, "unscreened_plasma_energy_eV": 3.91}, "undoped_in_a_uniform_background": {"gap_change_eV": -0.099, "fermi_level_above_the_conduction_edge_eV": 1.112, "optical_mass_in_electron_masses": 0.481, "unscreened_plasma_energy_eV": 3.9}, "undoped_with_rigid_bands": {"fermi_level_above_the_conduction_edge_eV": 1.097, "optical_mass_in_electron_masses": 0.487, "unscreened_plasma_energy_eV": 3.88, "states_at_the_fermi_level_per_eV_cm3": 8.2e+21}}, "band_at_the_fermi_surface": {"slope_over_the_undoped_band's": 1.01, "at_each_pair_of_k_points": [1.04, 1.0], "with_only_the_seven_nearest_put_down_to_the_array": 1.0, "with_the_array's_own_slowing": 0.99, "weight_kept_percent": 93, "on_the_dopant_percent": 14.0, "mostly_in_its_shell": "p", "on_the_replaced_atom_when_undoped_percent": 4.2}, "dopant's_own_levels": [{"shell": "s", "lies": "in the conduction band", "mean_eV": 8.24, "range_eV": [8.1, 8.34], "filled_percent": 0, "on_the_dopant_percent": 32}], "energies_looked_at_eV": [-1.2, 8.7], "notes": ["The dopant's effect on the Fermi level's depth is uncertain. Against the uniform background it's +0.02 eV by the sampled k-points, but -0.03 eV by the two cells' own k-meshes, of a depth of 1.13 eV."]}, "agreement": "The methods agree on the number of free carriers. At the undoped lattice the gap narrows in HSE06, r²SCAN, TASK and LAK. Against the rigid bands', the optical mass changes by no more than 8% in HSE06, r²SCAN, TASK and LAK."}, "run_times": ["PBEsol relaxation of a doped cell in VASP, 6 runs (64 atoms): 154 to 214 s each on 8 vCPUs (AMD EPYC).", "r²SCAN relaxation of a doped cell in VASP, 2 runs (32 to 64 atoms): 123 to 414 s each on 8 vCPUs (AMD EPYC).", "r²SCAN relaxation of a doped cell in VASP (64 atoms): 1,070 s on 32 vCPUs (Intel Xeon).", "r²SCAN bands of the doped cell in VASP (32 atoms): 175 s on 8 vCPUs (AMD EPYC).", "r²SCAN stress of the doped cell in VASP (32 atoms): 249 s on 8 vCPUs (Intel Xeon).", "r²SCAN stress of the undoped cell in VASP (32 atoms): 219 s on 8 vCPUs (AMD EPYC).", "r²SCAN bands of the undoped cell in VASP (32 atoms): 107 s on 8 vCPUs (Intel Xeon).", "r²SCAN bands of the undoped cell with carriers in a uniform background in VASP (32 atoms): 138 s on 8 vCPUs (AMD EPYC).", "TASK bands of the doped cell in VASP (32 atoms): 134 s on 8 vCPUs (AMD EPYC).", "TASK bands of the undoped cell in VASP (32 atoms): 107 s on 8 vCPUs (Intel Xeon).", "TASK bands of the undoped cell with carriers in a uniform background in VASP (32 atoms): 108 s on 8 vCPUs (Intel Xeon).", "LAK bands of the doped cell in VASP (32 atoms): 140 s on 8 vCPUs (AMD EPYC).", "LAK bands of the undoped cell in VASP (32 atoms): 92 s on 8 vCPUs (Intel Xeon).", "LAK bands of the undoped cell with carriers in a uniform background in VASP (32 atoms): 123 s on 8 vCPUs (AMD EPYC).", "HSE06 bands of the doped cell in VASP (32 atoms): 1,052 s on 16 vCPUs (Intel Xeon).", "HSE06 bands of the undoped cell in VASP (32 atoms): 247 s on 16 vCPUs (Intel Xeon).", "HSE06 bands of the undoped cell with carriers in a uniform background in VASP (32 atoms): 372 s on 16 vCPUs (AMD EPYC)."]}